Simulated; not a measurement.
{"formula": "BaRh", "space_group": "R-3m", "property": "Bader charges", "method": {"name": "r²SCAN+rVV10, with Bader's analysis of the density", "program": "our DFT code", "known_error": "In our tests on over 100 crystals, our DFT code's and VASP's mean charges of an element differed by 0.01 e in the median, and by about 0.3 e at most, in perchlorates, where our DFT code's match a calculation with all the electrons."}, "notes": ["A Bader charge is not an oxidation state: in a salt it's usually smaller, and in an alloy it also counts how the atoms share the space.", "Our own script averages the atoms' charges, and gives any maximum of the density on a bond between two like atoms of a non-metal or metalloid to those atoms.", "Electrons between the atoms, as in an electride, count as an atom's unless the density has a maximum there.", "The remaining notes are on the crystal's structure and ground state.", "r²SCAN+rVV10 can give a metal moments that are too large, or that the real one lacks, and can choose the wrong order."], "caution": "The crystal's structure or ground state is in some doubt; see the notes after the results.", "values": {"mean_charges_e": {"Ba": 0.86, "Rh": -0.86}, "mean_basin_volumes_Å3": {"Ba": 44.8, "Rh": 25.7}}, "structure": {"cell": {"a": 4.386, "c": 25.394}, "sites": [["Ba", "6c", 0, 0, 0.0817], ["Rh", "6c", 0, 0, 0.3332]], "relaxed_in": "r²SCAN+rVV10", "starting_structure": "a calculated one from the Alexandria database"}, "ground_state": {"method": "r²SCAN+rVV10", "program": "our DFT code", "energy_above_hull_meV_per_atom": 11, "magnetic_order": "ferromagnetic"}, "notes_on_the_results": {"notes": ["The remaining notes are on the crystal's structure and ground state.", "The ground state leaves out spin–orbit coupling, which is strong on Rh, and can change or remove the moments, and with them the order and any gap."]}, "run_times": {"this_property": ["Our DFT code, r²SCAN+rVV10 single point with Bader charges (4 atoms, 1,936 k-points, spin-polarised): 28 s on 16 vCPUs (AMD EPYC)."]}}